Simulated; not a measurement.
{"formula": "YNi2B2C", "space_group": "I4/mmm", "property": "sound speeds, the Debye temperature, and rough estimates of the thermal conductivity", "method": {"name": "Christoffel's equation for sound, starting from the crystal as relaxed in r²SCAN", "program": "VASP 6.6.1", "run_in": "r²SCAN", "by_quantity": ["Debye temperature, longitudinal speed of sound, transverse speed of sound: r²SCAN, from the elastic constants"], "in_general": "The elastic constants, from strained cells in the ground state's own method, give the speeds and the Debye temperature. Cahill's model gives the conductivity of a glass, and Slack's formula a rough one for the crystal, with no scattering calculated and the anharmonicity guessed from Poisson's ratio. In our test on 51 measured crystals, with r²SCAN's elastic constants, Slack's was typically off by a factor of 2.6, either way. The ground state's own program gives the stresses. Our own scripts fit the elastic constants to them, and apply the published formulas."}, "structure": {"cell": {"a": 3.515, "c": 10.424}, "sites": [["Y", "2a", 0, 0, 0], ["Ni", "4d", 0, 0.5, 0.25], ["B", "4e", 0, 0, 0.357], ["C", "2b", 0, 0, 0.5]], "relaxed_in": "r²SCAN", "starting_structure": "a calculated one from the Materials Project"}, "values": {"longitudinal_sound_speed_of_a_polycrystal_in_km/s": 7.01, "shear_sound_speed_of_a_polycrystal_in_km/s": 3.64, "Debye_mean_of_the_sound_speeds_in_km/s": 4.04, "highest_sound_speed_in_any_direction_in_km/s": 7.68, "lowest_sound_speed_in_any_direction_in_km/s": 3.31, "acoustic_impedance_of_a_polycrystal_in_MRayl": 43.4, "Debye_temperature_from_the_elastic_constants_in_K": 545, "least_lattice_thermal_conductivity_at_300_K_by_Cahill's_model_in_W/(m_K)": 1.3, "lattice_thermal_conductivity_at_300_K_by_Slack's_formula_in_W/(m_K)": null}, "notes_on_the_results": {"notes": ["Sound, from the elastic constants by VASP's r²SCAN: in a polycrystal 7.01 km/s lengthwise and 3.64 in shear, from a bulk modulus of 195 GPa, a shear modulus of 82.1 GPa and a density of 6.19 g/cm³. Its acoustic impedance is 43.4 MRayl.", "The three waves' speeds in km/s are 6.97, 4.77 and 3.31 along a; 6.78, 3.31 and 3.31 along c. Over all directions they range from 3.31 to 7.68.", "Debye temperature: 545 K, from a mean speed of 4.04 km/s, which is over the single crystal's directions and weights the slowest waves most.", "Cahill's model gives 1.30 W/(m K) at 300 K for the conductivity that its lattice would have as a glass, which is roughly the least that it could have.", "In r²SCAN it is a metal, whose electrons carry and scatter heat, so Slack's estimate is left out."]}, "run_times": {"this_calculation": ["The learned potential PET-OMat, finite-difference Hessian to precondition DFT's relaxation, 4 runs (6 atoms): 14 to 16 s each on 4 vCPUs (AMD EPYC), summing to 60 s.", "VASP, r²SCAN relaxation in a fixed cell for the elastic constants, 4 runs (6 atoms, 19×19×19 k-mesh): from 21 min (3 steps) to 94 min (4 steps) on 32 vCPUs (AMD EPYC), summing to 3.8 h.", "Together these used 122 vCPU-hours."]}}